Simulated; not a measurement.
{"formula": "Pt9GaSn2", "space_group": "P4/mmm", "property": "plasma frequency and Fermi velocity", "method": {"name": "r²SCAN", "program": "The DFT code and BoltzTraP2 26.3.1", "known_error": "In our tests on 28 metals, its plasma frequencies missed the measured ones by 13% in the median and were mostly too high, most of all in the magnets Fe and FeSn, at 1.7 and 2.6 times the measured."}, "notes": ["BoltzTraP2 interpolated the bands from 126 irreducible k-points. The sums over the Fermi surface are at 300 K, without spin–orbit coupling. The plasma frequency is Drude's, unscreened. All electrons are taken to have one mean free path λ, which isn't calculated. Correlations that make electrons heavier are left out."], "structure": {"cell": {"a": 3.989, "c": 11.946}, "sites": [["Pt", "1a", 0, 0, 0], ["Pt", "2e", 0, 0.5, 0.5], ["Pt", "2g", 0, 0, 0.3306], ["Pt", "4i", 0, 0.5, 0.1591], ["Ga", "1c", 0.5, 0.5, 0], ["Sn", "2h", 0.5, 0.5, 0.3281]], "relaxed_in": "r²SCAN", "starting_structure": "a calculated one from the Alexandria database"}, "values": {"plasma_frequency_eV": 2.34, "rms_fermi_velocity_1e5_m_per_s": 2.85, "resistivity_times_mean_free_path_1e-16_ohm_m2": 27.7, "lowest_plasma_frequency_eV": 2.12, "highest_plasma_frequency_eV": 2.45, "resistivity_times_mean_free_path_along_best_axis_1e-16_ohm_m2": 25.8, "resistivity_times_mean_free_path_along_worst_axis_1e-16_ohm_m2": 32.5}, "ground_state": {"method": "r²SCAN", "program": "dft", "energy_above_hull_meV_per_atom": 0, "magnetic_order": "none"}, "notes_on_the_results": {"notes": ["The plasma frequency is 2.45 eV in the ab plane and 2.12 along c, with a root mean square of 2.34. On their own k-mesh, these sums have 0.41 states per eV and atom at the Fermi level.", "The resistivity times λ is 25.8 × 10⁻¹⁶ Ω m² in the ab plane and 32.5 along c, with a harmonic mean of 27.7."]}, "run_times": {"this_property": ["r²SCAN single point with band energies (12 atoms, 256 k-points, bands at 50 k-points): 23 s on 4 vCPUs (AMD EPYC).", "r²SCAN single point with band energies, 2 runs (12 atoms, 256 k-points): 14 s (bands at 126 k-points) and 26 s (bands at 320 k-points) on 16 vCPUs (AMD EPYC).", "BoltzTraP2, band interpolation and Boltzmann transport, 2 runs (12 atoms, 8 bands): 4 s (50 irreducible k-points) and 4 s (126 irreducible k-points) on 4 vCPUs (AMD EPYC).", "Together these used 13 vCPU-minutes."]}}